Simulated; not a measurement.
{"formula": "ZnSe", "space_group": "F-43m", "property": "point defect", "of": {"defect": "F on Se's site"}, "method": {"name": "HSE06 supercell at one k-point, with the atoms relaxed from where r²SCAN left them after a search in PBEsol, and corrected for its size, with r²SCAN's changes of energy in a larger supercell of 128 atoms", "program": "VASP 6.6.1, with our DFT code for the band gap and the permittivities, and pydefect 0.10.1 for the correction", "known_error": "Twenty donors' levels were 0.13 eV from measured ones on average, but the eight deeper than 0.1 eV were 0.3 off and the worst 1.2; those tests had no larger supercell and no relaxation in the hybrid."}, "notes": ["Charges from +1 to −1 were calculated, in a supercell of 54 atoms whose images lie 12.0 Å apart. There, at one mean-value k-point, away from Γ, VASP relaxed nine defect structures with PBEsol, and then, with r²SCAN, the best at each charge that the defect held. A relaxation stops, often at its first step in the second functional, once it is predicted to gain under 4 meV more in the first or 8 meV in the second, and that gain is counted. One that runs out of steps may have up to 50 meV left. The size correction (after Kumagai and Oba) uses a static permittivity of 9.5.", "Only the nearest neighbours are listed, so longer bonds may be left out.", "The remaining notes are on the crystal's structure and ground state.", "The gap in r²SCAN is typically 20 to 30% too narrow, by our tests."], "caution": "Some of these results are doubtful; see the notes after them.", "values": {"host_band_gap_eV": 2.42, "stable_charges": [1, -1], "transition_levels": [{"charges": "+1/-1", "above_valence_band_eV": 2.13, "below_conduction_band_eV": 0.28}]}, "structure": {"cell": {"a": 5.666}, "sites": [["Zn", "4a", 0, 0, 0], ["Se", "4c", 0.25, 0.25, 0.25]], "relaxed_in": "r²SCAN", "starting_structure": "a measured one from the Crystallography Open Database"}, "ground_state": {"method": "r²SCAN", "program": "our DFT code", "energy_above_hull_meV_per_atom": 0, "magnetic_order": "none"}, "notes_on_the_results": {"notes": ["VASP then relaxed the perfect cell and four of the defect's structures in HSE06, on the same lattice. The perfect cell's atoms hardly moved. The valence-band top is the perfect cell's highest level, moved by r²SCAN's step from its k-point to the true top, and the gap of 2.4 eV is HSE06's by our DFT code.", "With r²SCAN, VASP also relaxed the states that are stable or nearly so in a larger supercell, of 128 atoms whose images lie 16.0 Å apart, and corrected them likewise. That changed their energies by +0.02 eV at +1, +0.04 eV at 0 and −0.02 eV at −1. HSE06 wasn't run in that cell, and its energies at those charges are given the same changes.", "As the Fermi level rises through the gap, the defect's charge goes from +1 to −1. (+1/−1) lies 2.13 eV above the valence-band top and 0.28 eV below the conduction-band bottom. It takes more than one electron at once (negative U), and there the charge 0 lies 0.26 eV higher by a hydrogen-like estimate.", "Counting from the valence-band top, the study from r²SCAN's energies, in the same gap, has (+1/−1) at 1.97 eV.", "At a charge of +1, it has 2 Zn at 2.02 Å, where Se had 4 Zn at 2.45 Å (of which 2 Zn are now 3.30 to 3.41 Å away), and lies 0.6 Å off the site. At a charge of −1, it has 2 Zn at 2.00 Å, where Se had 4 Zn at 2.45 Å (of which 2 Zn are now 2.77 to 2.93 Å away), and lies 1.1 Å off the site, and one Zn atom has moved 0.9 Å towards the defect's site.", "The defect's own relaxation in HSE06 gained 0.01 eV at +1, 0.01 eV at 0 and 0.01 eV at −1.", "HSE06 often makes so wide a gap too narrow, by a few tenths of an eV or, in the widest, by over 2 eV, so levels may lie further from one edge or both than is given, and one just inside the true gap may be missed."]}, "run_times": {"this_property": ["Our DFT code, r²SCAN single point (2 atoms, 6×6×6 k-mesh): 4 s on 4 vCPUs (Intel Xeon).", "Our DFT code, HSE06 single point (2 atoms, 6×6×6 k-mesh): 4 s on 16 vCPUs (Intel Xeon).", "Our DFT code, r²SCAN single point with band energies (2 atoms, 7×7×7 k-mesh, bands at 4 k-points): 4 s on 4 vCPUs (Intel Xeon).", "Our DFT code, r²SCAN DFPT Γ-point phonons, permittivity and Born charges with their ground state (2 atoms, 7×7×7 k-mesh, 10×10×10 k-mesh for the density and further k-points of its own for the field's response): 21 s on 4 vCPUs (Intel Xeon).", "pydefect, finite-size charge corrections, 16 runs: 2 to 4 s each on 4 vCPUs, summing to 38 s.", "Its runs, timed or not, include those on the perfect crystal, and the semilocal search for the defect's structures."]}}